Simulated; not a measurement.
{"formula": "CsGdBeF6", "space_group": "P2_1/m", "property": "refractive index and optical absorption", "method": {"name": "r²SCAN by independent particles, moved to HSE06's gap, without excitons, local fields, phonons or spin–orbit coupling", "program": "dft", "known_error": "We have no test on magnets, and in our tests on 54 other crystals with direct gaps over 1.2 eV, it missed the refractive index measured below the gap by 3% on average."}, "notes": ["In a magnet one shift for all transitions is crude, and those within an ion's own shell, which colour many such crystals, are missing. r²SCAN misplaces the f levels of Gd, so the transitions from or to them are unreliable.", "The onsets rest on HSE06's gap, which is too narrow in such halides, and leave out excitons, which lower a real edge and so take back part of that error. In our tests on five, that gap lay from 1.5 eV under the measured edge of absorption to 0.3 above it.", "Coordinates of k are in the reciprocal axes of the conventional cell.", "The remaining notes are on the crystal's structure and ground state.", "The gap of a halide in r²SCAN is typically 25 to 35% too narrow, by our tests.", "r²SCAN can choose the wrong magnetic order, or give one to a crystal that really has none."], "caution": "The crystal's structure or ground state is in some doubt; see the notes after the results.", "structure": {"cell": {"a": 6.617, "b": 5.979, "c": 7.582, "beta": 114.88}, "sites": [["Cs", "2e", 0.1048, 0.25, 0.2297], ["Gd", "2e", 0.4031, 0.25, 0.8222], ["Be", "2e", 0.7656, 0.25, 0.5294], ["F", "2e", 0.0096, 0.25, 0.689], ["F", "2e", 0.6106, 0.25, 0.6356], ["F", "4f", 0.275, 0.5409, 0.6017], ["F", "4f", 0.3158, 0.5007, 0.0119]], "relaxed_in": "r²SCAN", "starting_structure": "a guess, made by putting other elements into another crystal's structure, and relaxing or resizing it with learned potentials"}, "values": {"refractive_index_at_long_wavelengths": 1.47, "electronic_permittivity": 2.15, "refractive_index_at_589_nm": 1.47, "refractive_index_at_589_nm_by_polarisation": {"nearly perpendicular to the bc plane": 1.47, "at 8° from c": 1.47, "along b": 1.48}, "birefringence_at_long_wavelengths": 0.01, "birefringence_at_589_nm": 0.011, "abbe_number": 120, "onset_of_direct_absorption_at_1_per_μm_eV": 9.73, "onset_above_band_gap_eV": 0.12, "onset_of_direct_absorption_at_10_per_μm_eV": 9.89, "direct_absorption_at_589_nm_per_μm": 0, "efficiency_of_an_ideal_solar_cell_0.5_μm_thick_by_direct_absorption_percent": 0.0}, "ground_state": {"method": "r²SCAN", "program": "dft", "energy_above_hull_meV_per_atom": 0, "magnetic_order": "ferromagnetic", "kind_of_order_is_decided_in_this_method": false}, "notes_on_the_results": {"notes": ["Every transition is moved up by 3.01 eV, which makes the least direct gap 9.67 eV, as in HSE06. The band gap in HSE06 is 9.61 eV, and without phonons nothing is absorbed between the two.", "The transition across r²SCAN's least direct gap, at the zone-boundary point k = (0, 0, 0.5), is forbidden or nearly so: its Kane energy 2|p|²/m is under 0.01 eV. The first transition at that point whose mean Kane energy is 1 eV or more lies 1.75 eV higher.", "The polarisations' onsets lie close together: their spread, from where one reaches 1 per μm to where all do, is 0.04 eV.", "Up to 17 eV, the mean ε₂, smoothed by 0.1 eV, has peaks of 0.28 at 10.0 eV, 0.67 at 11.6 eV and 3.0 at 14.2 eV.", "The remaining notes are on the crystal's structure and ground state.", "The magnetic order is undecided, since the lowest states are too close to rank with confidence."]}, "run_times": {"this_property": ["HSE06 single point with band energies (18 atoms, 24 k-points, bands at 7 k-points, spin-polarised): 54 s on 16 vCPUs (Intel Xeon).", "r²SCAN single point with independent-particle optics (18 atoms, 150 k-points, 75-point k-mesh for the optics, 168 bands, k·p interpolation between the k-points, spin-polarised): 1.8 min on 16 vCPUs (Intel Xeon).", "r²SCAN single point with independent-particle optics (18 atoms, 150 k-points, 1 k-point for the optics, 67 empty bands, spin-polarised): 75 s on 16 vCPUs (Intel Xeon).", "Together these used 64 vCPU-minutes."]}}